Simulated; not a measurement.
{"formula": "Ti3Fe2Ag", "space_group": "P4/mmm", "property": "Bader charges", "method": {"name": "r²SCAN, with Bader's analysis of the density", "program": "our DFT code", "known_error": "In our tests on over 100 crystals, our DFT code's and VASP's mean charges of an element differed by 0.01 e in the median, and by about 0.3 e at most, in perchlorates, where our DFT code's match a calculation with all the electrons."}, "notes": ["A Bader charge is not an oxidation state: in a salt it's usually smaller, and in an alloy it also counts how the atoms share the space.", "Our own script averages the atoms' charges, and gives any maximum of the density on a bond between two like atoms of a non-metal or metalloid to those atoms.", "Electrons between the atoms, as in an electride, count as an atom's unless the density has a maximum there.", "The remaining notes are on the crystal's structure and ground state.", "r²SCAN puts the magnetic metals Cr, Fe and Co too low in energy beside many of their compounds, so one that has been made can seem unstable, most of all where that element is among its competing phases.", "r²SCAN can give a metal moments that are too large, or that the real one lacks, and can choose the wrong order."], "structure": {"cell": {"a": 2.998, "c": 9.814}, "sites": [["Ti", "1a", 0, 0, 0], ["Ti", "2g", 0, 0, 0.2981], ["Fe", "2h", 0.5, 0.5, 0.1562], ["Ag", "1d", 0.5, 0.5, 0.5]], "relaxed_in": "r²SCAN", "starting_structure": "a guess, made by putting other elements into a known structure and scaling its cell"}, "values": {"mean_charges_e": {"Ti": 1.21, "Fe": -1.32, "Ag": -0.97}, "mean_basin_volumes_Å3": {"Ti": 10.7, "Fe": 17.1, "Ag": 21.7}}, "ground_state": {"method": "r²SCAN", "program": "our DFT code", "energy_above_hull_meV_per_atom": 51, "magnetic_order": "antiferromagnetic"}, "run_times": {"this_property": ["Our DFT code, r²SCAN single point with Bader charges (12 atoms, 576 k-points, spin-polarised): 61 s on 16 vCPUs (AMD EPYC)."]}}